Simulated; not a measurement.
{"formula": "Ba2CuIrO6", "space_group": "I4/m", "property": "magnetic ground state among collinear orders", "method": {"name": "r²SCAN", "program": "dft", "known_error": "On insulators without a U in our tests, it told rightly whether a magnet has a net moment or is an antiferromagnet in 124 of 135, missed measured ordered moments by 0.4 μB on average, and gave an order to 9 of 22 that really have none. Its competing phases and elements may have used one too. Put on one zero, their energies agreed within 0.13 meV per atom in nine of ten, but about one magnetic run in fifty ended in another state."}, "notes": ["The moments are spins alone, and a site's is that within a sphere whose radius is about 0.4 of its atom's shortest bond. That holds only a third to three quarters of a 4d or 5d ion's spin.", "A label such as O1 counts that element's sites, in the structure's order.", "The values with spin–orbit coupling rest on a further run, with no atom moved and the spins started along c. All the others leave it out.", "The magnetic orders were compared without spin–orbit coupling, which is strong on Ir, and can change which is lowest."], "caution": "Some of these results are doubtful; see the notes after them.", "values": {"magnetic_order": "antiferromagnetic", "kind_of_order_is_decided_in_this_method": true, "net_moment_μB_per_formula_unit": 0.0, "site_moments_μB": {"Cu": [0.62, -0.62], "Ir": [1.09, -1.09], "O1": [0.21, -0.21], "O2": [0.21, -0.21, 0.15, -0.15, 0.12, -0.12]}, "with_spin_orbit": {"sizes_of_spin_moments_μB": {"Cu": 0.62, "Ir": 1.02, "O": 0.18}}, "without_it_on_the_same_k_points": {"sizes_of_spin_moments_μB": {"Cu": 0.62, "Ir": 1.09, "O": 0.19}}, "list_of_orders": [{"order": "the ground state's order (spins opposed in half of the Cu–Ir pairs at 3.93 Å and half at 4.30 Å)", "energy_meV_per_magnetic_atom": -10.6}, {"order": "spins opposed in none of the Cu–Ir pairs at 3.93 Å and all at 4.30 Å", "energy_meV_per_magnetic_atom": -9.3}, {"order": "parallel spins", "energy_meV_per_magnetic_atom": 0}, {"order": "spins opposed in half of the Cu–Ir pairs at 3.93 Å and none at 4.30 Å", "energy_meV_per_magnetic_atom": 7.3}, {"order": "Cu opposed to Ir (spins opposed in all of the Cu–Ir pairs at 3.93 Å and all at 4.30 Å)", "energy_meV_per_magnetic_atom": 54}]}, "structure": {"cell": {"a": 5.53, "c": 8.709}, "sites": [["Ba", "4d", 0, 0.5, 0.25], ["Cu", "2a", 0, 0, 0], ["Ir", "2b", 0, 0, 0.5], ["O", "4e", 0, 0, 0.2785], ["O", "8h", 0.2308, 0.2727, 0]], "relaxed_in": "r²SCAN", "starting_structure": "a calculated one, made by putting other elements into a structure from the Materials Project or the Crystallography Open Database and relaxing it with the learned potential PET-OMat"}, "ground_state": {"method": "r²SCAN", "program": "dft", "energy_above_hull_meV_per_atom": 14}, "notes_on_the_results": {"notes": ["By their coarse meshes of k-points, the list's energies can be several meV off.", "Spins are opposed in half of the Cu–Ir pairs at 3.91 Å and in half at 4.35 Å. The spins form (101) layers 2.3 Å apart, two up and two down. The pairs that O bridges at over 140° are Cu–O–Ir at 3.91 Å (170°) and 4.35 Å (180°), half opposed.", "This is the lowest state found from eight collinear starts. The list's distances and energies, per Cu or Ir atom, are from rougher runs with fewer k-points, on the structure relaxed from parallel spins. With the two compared states relaxed and with the full k-points, this state lies 16.7 meV per Cu or Ir atom below parallel spins. The list leaves out further states, from +9.2 up. In the list, the states at −9.3, 0, +7.3 and +54 are metals.", "In its magnetic order, a distortion shifts atoms by up to 0.03 Å, which is averaged out in the structure that is given. Before that averaging, Cu has 6 O (4 at 1.96 to 2.00 and 2 at 2.42 to 2.43 Å).", "Without a U, the gap in r²SCAN of a compound with moments on an open d shell can be several times too narrow."]}}